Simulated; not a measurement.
{"formula": "Ca2CoSbO6", "space_group": "P2_1/c", "property": "band gap", "method": {"name": "HSE06, without phonons or spin–orbit coupling, but for the values that name the coupling", "program": "dft", "known_error": "In our tests on 44 magnetic insulators of 3d metals, HSE06 missed the measured gap, mostly an edge of absorption, by 0.7 eV on average, and was usually too wide."}, "notes": ["Whether the gap is direct is judged in the zone of the magnetic cell, which is twice as large as the crystal's primitive cell and folds its bands.", "Excitations within a partly filled d shell can absorb light far below this gap.", "That is with the moments along c, and is only an estimate, since a magnet's band edges may be other states in the two methods.", "The remaining notes are on the crystal's structure and ground state.", "r²SCAN+U can choose the wrong magnetic order, or give one to a crystal that really has none."], "structure": {"cell": {"a": 5.37, "b": 5.547, "c": 9.397, "beta": 124.2}, "sites": [["Ca", "4e", 0.235, 0.0523, 0.749], ["Co", "2a", 0, 0, 0], ["Sb", "2d", 0.5, 0, 0.5], ["O", "4e", 0.1583, 0.2009, 0.4518], ["O", "4e", 0.2465, 0.7035, 0.4534], ["O", "4e", 0.3462, 0.0274, 0.2544]], "relaxed_in": "r²SCAN+U (U = 2.3 eV on Co)", "starting_structure": "a calculated one from the Alexandria database"}, "values": {"band_gap_eV": 2.87, "gap_type": "direct", "least_direct_gap_eV": 2.87, "band_gap_with_spin_orbit_eV": 2.85, "sizes_of_the_largest_moments_within_atomic_spheres_μB": {"Co": 3.11, "O": 0.14}}, "ground_state": {"method": "r²SCAN+U", "program": "dft", "energy_above_hull_meV_per_atom": 39, "band_gap_eV": 1.67, "band_gap_with_spin_orbit_eV": 1.65, "magnetic_order": "antiferromagnetic", "kind_of_order_is_decided_in_this_method": false}, "notes_on_the_results": {"notes": ["The gap with spin–orbit coupling is HSE06's, less the 0.02 eV that the coupling takes from the gap in r²SCAN+U on this structure."]}, "run_times": {"this_property": ["HSE06 single point (40 atoms, 16 k-points, spin-polarised): 69 s on 32 vCPUs (AMD EPYC)."]}}